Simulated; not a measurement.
{"material": "amorphous SiO₂/largely crystalline HfO₂ with an oxide layer of 50% Bi and 50% Rb", "family": "dipole layers between amorphous silica and largely crystalline hafnia", "design": {"dopant": "Rb", "codopant": "Bi", "share": 50}, "added_cations_1e14_per_cm2": {"Bi": 3.63, "Rb": 3.63}, "method": "Learned potentials made this structure. NEP89 quenched the two films, and PET-MAD relaxed them, and then, with every mass set to 25 u, melted the middle of the stack at 5000 K, held it at 3200 K for 4.5 ps, cooled it to 1400 K in 9 ps and then to 100 K, and relaxed it. r²SCAN at 500 eV (PAW, Γ point, dipole correction) then relaxed it for up to 12 steps, towards 0.12 eV/Å. Atoms tagged 0 stayed where the potentials put them, and those tagged 2 moved as one body. The undoped stacks' and crystalline oxides' values were calculated beforehand in the DFT code, with the same PAW files. A threshold shift is the vacuum step of a blank, which is the same stack with a layer of HfO₂, less this stack's.", "check_against_measurements": "This method missed its check: for six elements, differences between mean shifts were 0.32 V off, where 0.25 was allowed and predicting no change gives 0.44. That supports a large change's direction, and not its size. The other quantities are unchecked. No measured shift was compared for Bi. No measured shift was compared for Rb.", "limits": "There is no silicon channel, gate metal or fixed charge, and the layer was put at the interface by hand. The potentials have no explicit long-range electrostatics. PET-MAD's energies favour large dipoles more than r²SCAN's do, so it probably exaggerates differences between layers. The slab's free faces can set its gap. The melt's height is fixed by an assumed volume for each oxide, which the added thickness mostly repeats.", "note": "This is one small glass. Its step scatters from glass to glass by 0.6 to 1.2 V, depending on the layer, so only the mean of many is a prediction. A state's shares are as the DFT code divides it among the atoms, and another division would give other shares.", "zero_of_the_shifts": "The blank only adds HfO₂ to HfO₂, which should shift nothing, yet its vacuum step lies 0.26 ± 0.05 V from that of the stack with no layer, for an unknown cause. So the zero of these shifts is unsure by about that much, and those from the blank were mostly more negative than the measured ones.", "threshold_shift_of_all_cells_V": {"mean": -1.422, "standard_error": 0.084, "cells": 125, "mean_from_the_stack_with_no_layer": -1.171}, "r2SCAN": {"vacuum_step_hafnia_less_silica_eV": -0.314, "slab_gap_eV": 3.422, "highest_filled_state_shares": {"O": 0.95, "Si": 0.0, "Hf": 0.05, "Bi": 0.0, "Rb": 0.0}, "lowest_empty_state_shares": {"O": 0.42, "Si": 0.0, "Hf": 0.05, "Bi": 0.45, "Rb": 0.08}, "threshold_shift_V": -0.46, "largest_force_left_eV_per_angstrom": 0.074, "dopants": {"Bi": {"effective_coordination_number": 3.85, "oxygen_bond_angstrom": 2.198, "share_of_its_oxygens_on_Si": 0.47, "share_of_its_oxygens_on_Hf": 0.47}, "Rb": {"effective_coordination_number": 4.59, "oxygen_bond_angstrom": 2.868, "share_of_its_oxygens_on_Si": 0.53, "share_of_its_oxygens_on_Hf": 0.42}}, "Si_O_Si_bridges": 45, "oxygens_on_one_Si": 6, "O_O_bonds": 0}, "structure_from_the_learned_potentials": {"cell_angstrom": [10.5, 10.5, 30.0], "elements": "O O O O O O Si O O O O Si O Si O O O O O O Si Si O O O Si O O Si Si O O Si O O O Si Si O O O Si O Si O Si O O O O O Si Si Si O O Si Si O Si O Si O Si O O O Si O O O Si O O O Hf O O O Hf Hf Hf O O O Hf Hf O O O O O O O O O O O Hf O O Hf O Hf O Hf O O Hf Hf O O Hf O O Hf Hf Hf O O O O O Hf Hf Hf O O O O O O Hf O O O Hf Hf O O Hf Hf O O Bi O O O Rb Bi O O Rb Bi O O Rb O Rb Bi", "tags": "1000110101101101010001000110101111010011010010111001100011011011001000101211222212112122121222211111122121122121211221122221211112122112111222121111111111111111", "positions_angstrom": [[1.009, 5.046, 10.296], [0.661, 9.747, 8.38], [6.392, 0.08, 6.116], [7.056, 6.276, 8.005], [9.28, 0.911, 11.944], [6.659, 4.276, 9.891], [3.548, 4.322, 8.627], [1.345, 1.232, 12.978], [1.014, 5.761, 5.758], [1.881, 9.256, 10.926], [5.989, 7.462, 13.147], [2.032, 4.522, 6.056], [2.622, 6.857, 11.811], [7.065, 9.616, 10.047], [0.21, 8.219, 6.262], [8.904, 2.342, 9.706], [8.786, 9.761, 7.105], [4.802, 7.412, 10.636], [6.623, 9.384, 8.53], [3.448, 2.837, 9.275], [7.683, 5.137, 8.936], [5.171, 8.247, 11.981], [4.848, 4.446, 7.658], [6.923, 8.059, 6.18], [3.56, 4.6, 5.405], [0.852, 6.48, 9.559], [4.986, 3.754, 12.014], [0.083, 6.417, 8.169], [1.569, 10.23, 9.673], [8.781, 2.547, 8.13], [8.402, 8.739, 10.172], [3.813, 5.187, 9.931], [2.315, 8.423, 12.247], [3.86, 8.943, 12.65], [0.452, 0.403, 6.002], [0.001, 3.094, 11.711], [10.4, 6.648, 6.559], [6.131, 1.59, 6.683], [2.334, 7.13, 9.267], [8.509, 7.407, 12.347], [1.228, 3.154, 5.608], [0.827, 4.495, 11.843], [7.602, 1.926, 7.242], [0.953, 1.858, 6.569], [0.054, 7.447, 10.589], [5.069, 4.354, 6.051], [8.514, 6.006, 10.045], [6.142, 9.361, 11.365], [7.394, 2.709, 11.916], [2.431, 1.623, 7.178], [10.278, 2.245, 7.623], [0.331, 1.502, 11.797], [8.213, 1.688, 10.982], [3.51, 1.493, 8.37], [5.62, 2.829, 5.731], [5.017, 1.381, 7.836], [7.375, 6.538, 13.186], [6.454, 4.005, 11.5], [8.871, 6.285, 6.072], [3.404, 6.643, 10.397], [0.854, 1.021, 10.328], [7.275, 6.494, 6.414], [7.076, 5.226, 12.334], [8.965, 7.362, 10.787], [2.263, 4.556, 7.668], [8.531, 4.134, 7.998], [7.203, 0.689, 10.254], [10.399, 9.663, 6.935], [6.222, 5.468, 5.659], [3.064, 0.186, 9.18], [1.384, 8.472, 13.51], [7.186, 9.444, 6.995], [0.17, 7.614, 16.787], [3.999, 10.286, 24.583], [1.964, 4.503, 18.906], [9.264, 5.715, 20.409], [9.236, 2.639, 22.582], [7.496, 7.845, 24.538], [7.501, 10.288, 24.586], [5.747, 3.886, 24.166], [5.763, 2.688, 20.408], [7.498, 1.228, 23.06], [9.609, 5.689, 18.491], [9.216, 1.679, 18.783], [3.997, 2.593, 24.533], [0.499, 0.533, 18.985], [4.002, 6.473, 23.06], [9.248, 0.109, 22.772], [3.924, 3.894, 20.566], [3.996, 5.036, 24.591], [2.519, 6.924, 18.568], [2.242, 2.632, 22.58], [0.502, 5.032, 24.595], [9.244, 7.886, 22.58], [5.75, 0.11, 22.768], [0.061, 4.077, 20.669], [7.541, 6.647, 20.947], [3.911, 0.842, 17.292], [1.966, 3.188, 20.471], [6.88, 8.969, 19.456], [0.548, 6.775, 20.839], [5.751, 9.138, 24.158], [5.744, 2.636, 22.577], [0.931, 5.941, 17.741], [7.497, 5.037, 24.595], [9.125, 2.624, 20.528], [7.474, 1.388, 20.903], [0.492, 2.59, 24.536], [9.246, 3.887, 24.17], [5.774, 7.665, 20.374], [5.75, 5.357, 22.776], [1.902, 9.673, 19.519], [7.498, 6.476, 23.065], [5.44, 6.513, 18.819], [1.214, 5.029, 15.971], [2.252, 9.135, 24.158], [0.502, 6.47, 23.063], [7.683, 0.114, 18.884], [2.225, 1.758, 19.104], [2.258, 7.882, 22.573], [7.491, 2.594, 24.538], [4.005, 7.843, 24.531], [9.25, 5.36, 22.783], [9.696, 9.421, 16.743], [3.998, 1.224, 23.058], [2.347, 7.856, 20.364], [4.197, 9.011, 20.106], [9.557, 9.586, 18.877], [0.442, 1.493, 20.91], [0.507, 7.841, 24.53], [4.191, 1.365, 20.912], [2.25, 5.354, 22.773], [9.249, 9.139, 24.163], [0.514, 0.331, 16.976], [3.96, 4.463, 16.873], [0.5, 10.282, 24.589], [3.986, 5.18, 18.957], [3.763, 0.31, 19.258], [3.888, 6.572, 20.906], [2.246, 0.106, 22.769], [0.497, 1.222, 23.063], [2.248, 3.886, 24.166], [9.379, 9.063, 14.827], [5.751, 7.885, 22.573], [5.13, 2.494, 16.907], [3.57, 2.841, 14.628], [7.797, 4.06, 20.352], [7.989, 6.269, 14.614], [2.451, 10.473, 15.148], [10.301, 7.174, 14.397], [7.821, 10.235, 16.943], [2.278, 4.091, 12.495], [7.4, 6.865, 17.17], [3.099, 4.881, 14.986], [0.023, 5.432, 12.826], [5.481, 3.69, 18.656], [7.261, 10.311, 14.004], [5.853, 1.177, 18.929], [9.589, 3.455, 14.633], [3.444, 2.362, 12.544]]}, "structure_after_r2SCAN": {"cell_angstrom": [10.5, 10.5, 30.0], "elements": "O O O O O O Si O O O O Si O Si O O O O O O Si Si O O O Si O O Si Si O O Si O O O Si Si O O O Si O Si O Si O O O O O Si Si Si O O Si Si O Si O Si O Si O O O Si O O O Si O O O Hf O O O Hf Hf Hf O O O Hf Hf O O O O O O O O O O O Hf O O Hf O Hf O Hf O O Hf Hf O O Hf O O Hf Hf Hf O O O O O Hf Hf Hf O O O O O O Hf O O O Hf Hf O O Hf Hf O O Bi O O O Rb Bi O O Rb Bi O O Rb O Rb Bi", "tags": "1000110101101101010001000110101111010011010010111001100011011011001000101211222212112122121222211111122121122121211221122221211112122112111222121111111111111111", "positions_angstrom": [[1.005, 5.063, 10.282], [0.661, 9.747, 8.38], [6.392, 0.08, 6.116], [7.056, 6.276, 8.005], [9.298, 0.934, 11.926], [6.665, 4.304, 9.918], [3.548, 4.322, 8.627], [1.388, 1.273, 12.901], [1.014, 5.761, 5.758], [1.852, 9.291, 10.93], [5.934, 7.381, 13.096], [2.032, 4.522, 6.056], [2.647, 6.908, 11.795], [7.11, 9.607, 10.035], [0.21, 8.219, 6.262], [8.886, 2.35, 9.704], [8.786, 9.761, 7.105], [4.805, 7.444, 10.569], [6.623, 9.384, 8.53], [3.448, 2.837, 9.275], [7.683, 5.137, 8.936], [5.184, 8.236, 11.936], [4.848, 4.446, 7.658], [6.923, 8.059, 6.18], [3.56, 4.6, 5.405], [0.859, 6.496, 9.554], [4.996, 3.854, 12.057], [0.083, 6.417, 8.169], [1.561, 10.257, 9.67], [8.781, 2.547, 8.13], [8.47, 8.763, 10.101], [3.8, 5.204, 9.92], [2.347, 8.474, 12.241], [3.901, 9.0, 12.58], [0.452, 0.403, 6.002], [-0.021, 3.141, 11.706], [10.4, 6.648, 6.559], [6.131, 1.59, 6.683], [2.334, 7.149, 9.247], [8.457, 7.455, 12.295], [1.228, 3.154, 5.608], [0.799, 4.55, 11.839], [7.602, 1.926, 7.242], [0.953, 1.858, 6.569], [0.068, 7.457, 10.589], [5.069, 4.354, 6.051], [8.523, 6.021, 10.025], [6.236, 9.298, 11.365], [7.349, 2.675, 11.914], [2.431, 1.623, 7.178], [10.278, 2.245, 7.623], [0.335, 1.554, 11.757], [8.206, 1.687, 10.979], [3.51, 1.493, 8.37], [5.62, 2.829, 5.731], [5.017, 1.381, 7.836], [7.378, 6.56, 13.17], [6.47, 4.024, 11.53], [8.871, 6.285, 6.072], [3.405, 6.669, 10.375], [0.844, 1.069, 10.28], [7.275, 6.494, 6.414], [7.203, 5.168, 12.4], [8.977, 7.379, 10.759], [2.263, 4.556, 7.668], [8.531, 4.134, 7.998], [7.205, 0.679, 10.252], [10.399, 9.663, 6.935], [6.222, 5.468, 5.659], [3.064, 0.186, 9.18], [1.456, 8.529, 13.534], [7.186, 9.444, 6.995], [-0.002, 7.779, 16.722], [3.809, 10.48, 24.536], [1.776, 4.694, 18.877], [9.088, 5.919, 20.377], [9.045, 2.833, 22.534], [7.305, 8.039, 24.49], [7.311, 10.482, 24.538], [5.556, 4.08, 24.118], [5.618, 2.915, 20.371], [7.308, 1.422, 23.013], [9.418, 5.878, 18.456], [9.04, 1.866, 18.738], [3.806, 2.787, 24.485], [0.325, 0.73, 18.94], [3.811, 6.667, 23.012], [9.058, 0.303, 22.724], [3.738, 4.079, 20.524], [3.805, 5.23, 24.544], [2.318, 7.124, 18.513], [2.051, 2.826, 22.533], [0.311, 5.226, 24.548], [9.053, 8.081, 22.532], [5.56, 0.304, 22.721], [-0.133, 4.264, 20.619], [7.347, 6.836, 20.886], [3.776, 1.0, 17.268], [1.785, 3.372, 20.432], [6.668, 9.182, 19.395], [0.355, 6.968, 20.783], [5.56, 9.332, 24.11], [5.554, 2.83, 22.53], [0.751, 6.096, 17.72], [7.306, 5.231, 24.548], [8.936, 2.813, 20.489], [7.298, 1.557, 20.853], [0.301, 2.784, 24.488], [9.055, 4.081, 24.122], [5.59, 7.857, 20.325], [5.56, 5.551, 22.728], [1.714, 9.87, 19.495], [7.308, 6.67, 23.018], [5.236, 6.737, 18.752], [1.048, 5.212, 15.94], [2.062, 9.329, 24.111], [0.312, 6.664, 23.015], [7.512, 0.304, 18.819], [2.045, 1.95, 19.052], [2.067, 8.076, 22.526], [7.3, 2.788, 24.491], [3.815, 8.037, 24.484], [9.059, 5.554, 22.736], [9.542, 9.602, 16.696], [3.808, 1.418, 23.01], [2.165, 8.05, 20.322], [3.998, 9.192, 20.073], [9.382, 9.772, 18.818], [0.253, 1.677, 20.858], [0.316, 8.035, 24.482], [4.028, 1.548, 20.859], [2.059, 5.548, 22.725], [9.059, 9.333, 24.116], [0.357, 0.503, 16.926], [3.779, 4.621, 16.849], [0.309, 10.476, 24.541], [3.803, 5.383, 18.93], [3.576, 0.495, 19.237], [3.702, 6.755, 20.848], [2.056, 0.3, 22.722], [0.307, 1.416, 23.015], [2.057, 4.08, 24.118], [9.332, 9.266, 14.741], [5.56, 8.079, 22.526], [4.997, 2.66, 16.916], [3.45, 2.961, 14.648], [7.571, 4.219, 20.342], [7.971, 6.397, 14.624], [2.341, 10.581, 15.179], [10.252, 7.361, 14.404], [7.659, 10.405, 16.871], [2.257, 4.154, 12.469], [7.222, 7.083, 17.136], [2.938, 5.007, 14.97], [0.024, 5.516, 12.813], [5.329, 3.928, 18.63], [7.154, 10.45, 13.961], [5.712, 1.432, 18.851], [9.365, 3.676, 14.541], [3.427, 2.451, 12.582]]}, "run_times": ["melt and quench of 2 cells with the learned potential PET-MAD, 64 runs (160 atoms): 1,852 to 6,949 s each on 4 vCPUs (AMD EPYC, Intel Xeon).", "r²SCAN relaxation, 125 runs (160 atoms): 99 to 931 s each on 16 vCPUs (AMD EPYC, Intel Xeon).", "HSE06 single point, 3 runs (160 atoms): 389 to 431 s each on 16 vCPUs (AMD EPYC)."]}